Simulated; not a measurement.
{"formula": "Y2Mo4O15", "space_group": "P2_1/c", "property": "a calculation that gave no result", "of": {"calculation": "a search for hops corrected by DFT", "settings": {"ion": "Y", "by": "interstitial", "directions": 1}}, "method": {"name": "a search for hops corrected by DFT, for the crystal as relaxed in r²SCAN", "program": "UPET 0.3.1, and the DFT code"}, "notes": ["The remaining notes are on the crystal's structure and ground state.", "In a wide-gap oxide of Ti, V, Nb, Ta, Mo or W, the gap in r²SCAN is typically 0 to 15% below the measured edge of absorption, by our tests."], "structure": {"cell": {"a": 6.818, "b": 9.605, "c": 10.587, "beta": 105.27}, "sites": [["Y", "4e", 0.2892, 0.0231, 0.7246], ["Mo", "4e", 0.1196, 0.0962, 0.1551], ["Mo", "4e", 0.4195, 0.7435, 0.9893], ["O", "2a", 0, 0, 0], ["O", "4e", 0.0523, 0.0292, 0.2914], ["O", "4e", 0.1108, 0.2227, 0.6461], ["O", "4e", 0.2557, 0.6352, 0.3843], ["O", "4e", 0.2814, 0.6529, 0.0821], ["O", "4e", 0.3767, 0.0567, 0.1812], ["O", "4e", 0.3802, 0.168, 0.9006], ["O", "4e", 0.4791, 0.1266, 0.6039]], "relaxed_in": "r²SCAN", "starting_structure": "a measured one from the Crystallography Open Database"}, "ground_state": {"method": "r²SCAN", "program": "dft", "energy_above_hull_meV_per_atom": 0, "magnetic_order": "none"}, "notes_on_the_results": {"notes": ["No barrier is given for interstitial Y, since DFT didn't settle the saddle in 10 steps from the learned potential's structure. The search ran in the learned potential PET-OMat, in a supercell of 84 atoms that repeats every 11.0 Å, with the crystal's lattice held. The interstitial is made by adding Y³⁺, against a uniform background charge. A real interstitial may take a lower charge than that. As the potential relaxes it in this supercell, without DFT, the interstitial can rest in several forms. Form A is at (0.03, 0.26, 0.40), with 6 O at 2.13 to 2.47 Å, 1 more O at 3.07 Å and 5 Mo at 3.16 to 3.69 Å. Form B, which is 0.42 eV higher, is at (0.19, 0.83, 0.24), with 6 O at 2.20 to 2.39 Å, 1 more O at 2.60 Å and 3 Mo at 2.98 to 3.39 Å. In r²SCAN, form A is the lowest, and form B is 0.48 eV higher. Energies are counted from the interstitial's lowest form, and the potential's values, in the same supercell, are in brackets. Those values, all of the potential's other figures below and the lengths of the hops come from structures that the potential relaxed and DFT didn't. The interstitial's hops calculated in r²SCAN are one from form A to form B, of 1.93 Å, with its saddle at 0.62 eV (0.56); one from form A to form B, of 4.72 Å, at 1.44 eV (1.10). DFT's steps broke off before they had settled the saddle at 0.62 eV and the saddle at 1.44 eV, so each of those energies is only the last step's, and is no result. The potential's own energies, on structures that it relaxed and DFT didn't, give 1.10 eV in this supercell. DFT has no energy for the saddle that limits the path, so none of its figures counts as a value. Within one search, any second potential only recalculates the energies, with no atom moved, and its figures aren't given here."]}, "run_times": {"this_calculation": ["The learned potential PET-MAD, relaxations and nudged elastic bands for an interstitial's hops, then single points of the smaller cell in PET-OMat (85 atoms, at least 37 paths, minima and saddles relaxed again with 253 atoms): 5.2 h on 16 vCPUs (AMD EPYC).", "The learned potential PET-OMat, relaxations and nudged elastic bands for an interstitial's hops, then single points of the smaller cell in PET-MAD (85 atoms, at least 18 paths, minima and saddles relaxed again with 253 atoms): 4.3 h on 16 vCPUs (AMD EPYC).", "The learned potential PET-OMat, finite-difference Hessian to precondition DFT's steps, 4 runs (85 atoms): 77 to 81 s each on 4 vCPUs (AMD EPYC), summing to 5.2 min.", "r²SCAN single point, 31 runs (85 atoms, 1 k-point, charged cell): 20 to 30 s each on 4 vCPUs (AMD EPYC), summing to 13 min.", "Together these used 154 vCPU-hours."]}}